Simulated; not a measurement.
{"formula": "Gd2Ti2O7", "space_group": "Fd-3m", "property": "refractive index and optical absorption", "method": {"name": "r²SCAN by independent particles, moved to HSE06's gap, without excitons, local fields, phonons or spin–orbit coupling", "program": "dft", "known_error": "We have no test on magnets, and in our tests on 54 other crystals with direct gaps over 1.2 eV, it missed the refractive index measured below the gap by 3% on average."}, "notes": ["In a magnet one shift for all transitions is crude, and those within an ion's own shell, which colour many such crystals, are missing. r²SCAN misplaces the f levels of Gd, so the transitions from or to them are unreliable.", "The onsets share the error of HSE06's gap. In our tests on 35 oxides of early transition metals to which it gave over 4 eV, HSE06's gap was always wider than the measured one, mostly an edge of absorption, by 1.0 eV on average.", "The remaining notes are on the crystal's structure and ground state.", "In a wide-gap oxide of Ti, V, Nb, Ta, Mo or W, the gap in r²SCAN is typically 0 to 15% below the measured edge of absorption, by our tests.", "r²SCAN can choose the wrong magnetic order, or give one to a crystal that really has none."], "caution": "The crystal's structure or ground state is in some doubt; see the notes after the results.", "structure": {"origin_choice": 2, "cell": {"a": 10.178}, "sites": [["Gd", "16c", 0, 0, 0], ["Ti", "16d", 0.5, 0.5, 0.5], ["O", "8a", 0.125, 0.125, 0.125], ["O", "48f", 0.4225, 0.125, 0.125]], "relaxed_in": "r²SCAN", "starting_structure": "a calculated one from the Materials Project"}, "values": {"refractive_index_at_long_wavelengths": 2.22, "electronic_permittivity": 4.93, "refractive_index_at_589_nm": 2.29, "abbe_number": 24, "onset_of_direct_absorption_at_1_per_μm_eV": 4.52, "onset_above_band_gap_eV": 0.1, "onset_of_direct_absorption_at_10_per_μm_eV": 4.74, "direct_absorption_at_589_nm_per_μm": 0, "efficiency_of_an_ideal_solar_cell_0.5_μm_thick_by_direct_absorption_percent": 0.0}, "measured": ["Measured on Gd2Ti2O7 (Fd-3m): refractive index 2.34 (film, approximate)."], "ground_state": {"method": "r²SCAN", "program": "dft", "energy_above_hull_meV_per_atom": 0, "magnetic_order": "antiferromagnetic"}, "notes_on_the_results": {"notes": ["Every transition is moved up by 1.21 eV, which makes the least direct gap 4.50 eV, as in HSE06. The band gap in HSE06 is 4.42 eV, and without phonons nothing is absorbed between the two.", "The transition across r²SCAN's least direct gap, at Γ, is allowed: its Kane energy 2|p|²/m is 1.7 eV, as a mean over polarisations. Several states lie at each end, and the Kane energy is summed over those at one end.", "Up to 11 eV, the mean ε₂, smoothed, has peaks of 7.2 at 5.7 eV and 6.8 at 8.1 eV.", "The remaining notes are on the crystal's structure and ground state.", "Learned potentials relaxed some other structures of this formula and put them higher, and DFT didn't calculate them, so one may still be lower."]}, "run_times": {"this_property": ["HSE06 single point with band energies (22 atoms, 3×3×3 k-mesh, bands at 5 k-points, spin-polarised): 2.9 min on 16 vCPUs (Intel Xeon).", "r²SCAN single point with independent-particle optics, 2 runs (22 atoms, 6×6×6 k-mesh, spin-polarised): 81 s (1 k-point for the optics, 102 empty bands) and 15 min (128 empty bands) on 16 vCPUs (Intel Xeon).", "Together these used 5.0 vCPU-hours."]}}